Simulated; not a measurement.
{"formula": "Eu3InO", "space_group": "Pm-3m", "property": "magnetic ground state among collinear orders", "method": {"name": "r²SCAN+rVV10", "program": "dft", "known_error": "On compounds whose moments are Eu's in our tests, it told rightly whether a magnet has a net moment or is an antiferromagnet in 40 of 65, gave a net moment to 25 of the 51 antiferromagnets, and gave moments to all 6 that have no magnetic order. Its competing phases and elements may have used one too. Put on one zero, their energies agreed within 0.13 meV per atom in nine of ten, but about one magnetic run in fifty ended in another state."}, "notes": ["The moments are spins alone, and a site's is that within a sphere whose radius is about 0.4 of its atom's shortest bond.", "The polarisation is averaged over about 0.1 eV.", "Eu's filled 4f levels lie too high, and can add states of one spin at the Fermi level, so the polarisation may be far too large.", "r²SCAN puts Eu's filled 4f levels too high, which narrows the gap of a compound of divalent Eu or closes it, and its volume can be 5% too small. It also binds trivalent Eu too weakly, by about 0.6 eV for each Eu atom beyond its usual error, in our test against measurement."], "caution": "Some of these results are doubtful; see the notes after them.", "values": {"magnetic_order": "ferromagnetic", "kind_of_order_is_decided_in_this_method": false, "net_moment_μB_per_formula_unit": 21.36, "magnetisation_T": 2.0, "site_moments_μB": {"Eu": 6.66, "O": -0.1}, "spin_polarisation_at_fermi_level_percent": 37, "list_of_orders": [{"order": "parallel spins", "energy_meV_per_magnetic_atom": 0}, {"order": "spins opposed in 1/3 of the Eu–Eu pairs at 3.53 Å and 1/3 of the bridged Eu–Eu pairs at 5.00 Å", "energy_meV_per_magnetic_atom": 1.2}, {"order": "spins opposed in half of the Eu–Eu pairs at 3.53 Å and 2/3 of the bridged Eu–Eu pairs at 5.00 Å", "energy_meV_per_magnetic_atom": 10.6}, {"order": "spins opposed in half of the Eu–Eu pairs at 3.53 Å and all of the bridged Eu–Eu pairs at 5.00 Å", "energy_meV_per_magnetic_atom": 15.8}]}, "structure": {"cell": {"a": 4.996}, "sites": [["Eu", "3c", 0, 0.5, 0.5], ["In", "1a", 0, 0, 0], ["O", "1b", 0.5, 0.5, 0.5]], "relaxed_in": "r²SCAN+rVV10", "starting_structure": "a calculated one from the Materials Project"}, "ground_state": {"method": "r²SCAN+rVV10", "program": "dft", "energy_above_hull_meV_per_atom": 0}, "notes_on_the_results": {"notes": ["By their coarse meshes of k-points, the list's energies can be several meV off.", "The magnetic order is undecided, since the lowest states are too close to rank with confidence. One of them has opposed spins and no net moment, and the values are for another. The pairs that O bridges at over 140° are Eu–O–Eu at 5.00 Å (180°).", "This is the lowest state found from six collinear starts. The list's distances and energies, per Eu, are from rougher runs with fewer k-points, on the structure relaxed from parallel spins. With the two compared states relaxed and with the full k-points, the best other state lies 0.6 meV per Eu higher. The list leaves out further states, from +32 up.", "r²SCAN+rVV10 can choose the wrong magnetic order in a metal."]}}